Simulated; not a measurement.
{"formula": "Cs2Ac2ZrSe6", "space_group": "C2/m", "property": "relaxed structure and formation energy", "method": {"name": "r²SCAN+rVV10", "program": "dft", "known_error": "On compounds with a large volume per atom in our tests, it missed measured formation enthalpies by 0.06 eV per atom and volumes by 1.7% on average."}, "notes": ["A learned potential took the relaxation's first steps, and DFT finished it. No distortion of lower symmetry was looked for, except any that an order of spins or orbitals brings, so the crystal may be unstable against one.", "The values with spin–orbit coupling rest on a further run, with no atom moved. All the others leave it out.", "The hull is built from a list of measured and predicted phases of these elements, in the same method. Most of those were relaxed by a learned potential and then loosely by DFT, which in a few left the potential's cell as it was.", "In our tests the cohesive energies of 22 transition metals missed by 0.4 eV per atom on average, and a compound carries its elements' errors in proportion.", "A label such as Se1 counts that element's sites, in the structure's order.", "The formation energy is relative to bcc Cs, fcc Ac, ω-Zr (lower in r²SCAN+rVV10 than its usual form) and trigonal Se.", "Our list of phases has no other structure of this formula, so none was compared.", "Actinium has no stable isotope, so this crystal is radioactive.", "The gap in r²SCAN+rVV10 is typically 20 to 30% too narrow, by our tests.", "With spin–orbit coupling a gap in r²SCAN+rVV10 is usually too narrow, so it needn't be nearer the real one than the gap without."], "structure": {"cell": {"a": 7.598, "b": 12.943, "c": 8.81, "beta": 107.26}, "sites": [["Cs", "4g", 0, 0.174, 0], ["Ac", "4h", 0, 0.334, 0.5], ["Zr", "2c", 0, 0, 0.5], ["Se", "4i", 0.2288, 0, 0.3124], ["Se", "8j", 0.2149, 0.149, 0.6884]], "relaxed_in": "r²SCAN+rVV10", "before_relaxation": {"source": "a calculated one from the Alexandria database", "space_group": "C2/m", "cell": {"a": 7.662, "b": 13.038, "c": 8.944, "beta": 106.86}, "sites": [["Cs", "4g", 0, 0.1719, 0], ["Ac", "4h", 0, 0.3339, 0.5], ["Zr", "2c", 0, 0, 0.5], ["Se", "4i", 0.2311, 0, 0.3151], ["Se", "8j", 0.2134, 0.1498, 0.6856]]}}, "values": {"formation_energy_eV_per_atom": -1.917, "energy_above_hull_meV_per_atom": 68, "cohesive_energy_eV_per_atom": 4.77, "band_gap_eV": 2.19, "gap_is_direct": false, "least_direct_gap_eV": 2.24, "density_g_per_cm3": 5.16, "volume_Å3_per_atom": 37.61, "magnetic_order": "none", "formation_energy_with_spin_orbit_eV_per_atom": -1.916, "band_gap_with_spin_orbit_eV": 2.05, "least_direct_gap_with_spin_orbit_eV": 2.22, "dimensions_of_bonding": 3, "is_polar": false, "nearest_neighbours_Å": {"Zr–Se": 2.73, "Ac–Se": 3.09, "Cs–Se": 3.58}, "neighbours": {"Cs": "6 Se (2 at 3.58, 2 at 3.60 and 2 at 3.73 Å)", "Ac": "6 Se (4 at 3.09 and 2 at 3.10 Å) [AcSe₆ octahedron, angles 77 to 97°]", "Zr": "6 Se (2 at 2.73 and 4 at 2.74 Å) [ZrSe₆ octahedron]", "Se1": "1 Zr at 2.73 Å, 2 Ac at 3.09 Å and 2 Cs at 3.58 Å", "Se2": "1 Zr at 2.74 Å, 2 Ac at 3.09 and 3.10 Å and 2 Cs at 3.60 and 3.73 Å"}, "lowest_mixture_of_other_formulas": [{"formula": "CsAcSe2", "space_group": "R-3m", "share_of_atoms": 0.364, "formation_energy_eV_per_atom": -2.103, "structure_is_from": "Alexandria"}, {"formula": "Ac2ZrSe5", "space_group": "Pnma", "share_of_atoms": 0.364, "formation_energy_eV_per_atom": -2.125, "structure_is_by_analogy": true}, {"formula": "Cs2ZrSe3", "space_group": "Cmcm", "share_of_atoms": 0.273, "formation_energy_eV_per_atom": -1.641, "structure_is_from": "the Materials Project"}], "energy_above_that_mixture_meV_per_atom": 68}, "notes_on_the_results": {"notes": ["Through its 6 Se, Ac shares edges with 3 Ac and 3 Zr. Through its 6 Se, Zr shares edges with 6 Ac. That count leaves out Cs.", "No moments survive from a start with parallel spins.", "The band gap is indirect, from Γ to the zone-boundary point k = (0, 1, 0). The least direct gap lies at the zone-boundary point k = (0, 1, 0). Here k is in the reciprocal axes of the conventional cell."]}, "run_times": {"relaxation_and_ground_state": ["The learned potential PET-MAD, first guess at the structure, which DFT may not use (11 atoms): 14 s on 4 vCPUs (Intel Xeon).", "r²SCAN+rVV10 single point, 2 runs (11 atoms): 22 s (18 k-points) and 49 s (3×3×3 k-mesh, spin-polarised) on 4 vCPUs (AMD EPYC).", "r²SCAN+rVV10 relaxation, 2 runs (11 atoms): 20 s (100 k-points, 2 steps) and 69 s (3×3×3 k-mesh, 10 steps) on 16 vCPUs (AMD EPYC).", "r²SCAN+rVV10 single point with band energies (11 atoms, 3×3×3 k-mesh, bands at 77 k-points): 30 s on 16 vCPUs (Intel Xeon).", "r²SCAN+rVV10 single point with band energies (11 atoms, 3×3×3 k-mesh, bands at 10 k-points): 24 s on 4 vCPUs (AMD EPYC).", "r²SCAN+rVV10+SOC single point with band energies, 2 runs (11 atoms, 18 k-points): 47 s (bands at 9 k-points) and 8.9 min (with a search for the band edges over many further k-points) on 16 vCPUs.", "Together these used 3.2 vCPU-hours."]}}